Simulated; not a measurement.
{"formula": "La3Mg2TaO9", "space_group": "P2_1/c", "property": "orbital make-up of the electronic states", "method": {"name": "r²SCAN, with Löwdin's projections of the states", "program": "our DFT code", "known_error": "In our tests on 61 crystals, our DFT code and VASP agreed within 0.05 eV on a centre and 1 point on a share nine times in ten, but another choice of orbitals often changes a share by 10 to 60% of itself, and typically moves a centre by 0.1 eV, or by 0.3 for an early metal's d and 0.7 for a metal's p."}, "notes": ["Our DFT code projects the states on free atoms' orbitals, made orthogonal by Löwdin's method, and our own script averages over energy, so counts and shares are approximate.", "A shell's centre is the mean energy of the middle 80% of its filled states, over all its element's atoms, and its marks are the means around their 10% and 90% points. Its count includes its share of the bonds, so a formally empty shell has one too.", "What a shell has below the lowest energy that is counted, as in the 2s bands of N, O and F, is left out, so its count can be short.", "Energies are from the valence-band top, and states are counted down to −12 eV. A shell may have gaps between its marks, so its centre is a mean and needn't be a level. Weight in a distant band can pull a mark far out, and the centre too.", "The shares of the highest filled and the lowest empty state are means over any states that are degenerate with them. Those within 0.3 eV can differ, since a flatter band nearby can outweigh that state.", "The rest of the states lies in shells that aren't named, such as most elements' outer s, or in no orbital, as between the atoms. Most metals' empty p shells aren't projected on, so their neighbours' counts and shares take in part of that weight.", "The d shell of La is wide enough to take in part of the neighbours' states, so its weight in the filled states can be too high.", "The f shell of La is empty in the free atom, so its count is mixed in from other states, and its weight in the filled states depends much on the projection.", "r²SCAN puts the empty f levels of La too low, so their share of the lowest empty states can be too high.", "These states are calculated without spin–orbit coupling, which would split Ta 5d.", "The remaining notes are on the crystal's structure and ground state.", "In a wide-gap oxide of Ti, V, Nb, Ta, Mo or W, the gap in r²SCAN is typically 0 to 15% below the measured edge of absorption, by our tests."], "structure": {"cell": {"a": 7.974, "b": 5.685, "c": 18.591, "beta": 115.35}, "sites": [["La", "4e", 0.0808, 0.0324, 0.8404], ["La", "4e", 0.2338, 0.5467, 0.0034], ["La", "4e", 0.3909, 0.0415, 0.1551], ["Mg", "2a", 0, 0, 0], ["Mg", "2b", 0.5, 0, 0], ["Mg", "4e", 0.1692, 0.5048, 0.1698], ["Ta", "4e", 0.334, 0.5, 0.8325], ["O", "4e", 0.1139, 0.2031, 0.5717], ["O", "4e", 0.1194, 0.0216, 0.3606], ["O", "4e", 0.1359, 0.7048, 0.6002], ["O", "4e", 0.1957, 0.2034, 0.2384], ["O", "4e", 0.2178, 0.7175, 0.2677], ["O", "4e", 0.2288, 0.5309, 0.4757], ["O", "4e", 0.4416, 0.2155, 0.8993], ["O", "4e", 0.4567, 0.0177, 0.6982], ["O", "4e", 0.4763, 0.7008, 0.9261]], "relaxed_in": "r²SCAN", "starting_structure": "a calculated one from the Materials Project"}, "values": {"filled_shells": {"La 5d": {"electrons_per_atom": 1.2, "centre_eV": -2.44, "lower_mark_eV": -4.1, "upper_mark_eV": -0.9}, "La 4f": {"electrons_per_atom": 0.2, "centre_eV": -1.48, "lower_mark_eV": -3.3, "upper_mark_eV": -0.4}, "Ta 5d": {"electrons_per_atom": 2.3, "centre_eV": -3.81, "lower_mark_eV": -4.5, "upper_mark_eV": -2.6}, "O 2p": {"electrons_per_atom": 5.0, "centre_eV": -1.96, "lower_mark_eV": -4.0, "upper_mark_eV": -0.5}}, "shares_within_0.3_eV_of_the_valence_band_top_percent": {"O 2p": 91, "La 5d": 3, "La 4f": 2, "the rest": 4}, "shares_within_0.3_eV_of_the_conduction_band_bottom_percent": {"Ta 5d": 49, "La 4f": 20, "O 2p": 16, "La 5d": 12, "the rest": 4}, "shares_of_the_highest_filled_state_percent": {"O 2p": 93, "La 5d": 2, "La 4f": 2, "the rest": 3}, "shares_of_the_lowest_empty_state_percent": {"Ta 5d": 47, "La 4f": 21, "O 2p": 15, "La 5d": 13, "the rest": 4}}, "ground_state": {"method": "r²SCAN", "program": "our DFT code", "energy_above_hull_meV_per_atom": 0, "magnetic_order": "none"}, "run_times": {"this_property": ["Our DFT code, r²SCAN single point with density of states (60 atoms, 60 k-points, 280-point k-mesh for the density of states): 8.9 min on 16 vCPUs (Intel Xeon)."]}}